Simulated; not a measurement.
{"formula": "TiPtZn", "space_group": "P-62m", "property": "Bader charges", "method": {"name": "r²SCAN, with Bader's analysis of the density", "program": "our DFT code", "known_error": "In our tests on over 100 crystals, our DFT code's and VASP's mean charges of an element differed by 0.01 e in the median, and by about 0.3 e at most, in perchlorates, where our DFT code's match a calculation with all the electrons."}, "notes": ["Sites are numbered by element in the order of the structure's list, and are given only where an element's atoms differ by 0.05 e or more.", "A Bader charge is not an oxidation state: in a salt it's usually smaller, and in an alloy it also counts how the atoms share the space.", "Our own script averages the atoms' charges, and gives any maximum of the density on a bond between two like atoms of a non-metal or metalloid to those atoms.", "Electrons between the atoms, as in an electride, count as an atom's unless the density has a maximum there.", "The values leave out spin–orbit coupling.", "The remaining notes are on the crystal's structure and ground state.", "r²SCAN can give a metal moments that are too large, or that the real one lacks, and can choose the wrong order."], "caution": "The crystal's structure or ground state is in some doubt; see the notes after the results.", "structure": {"cell": {"a": 7.408, "c": 2.837}, "sites": [["Ti", "3f", 0.3711, 0, 0], ["Pt", "1a", 0, 0, 0], ["Pt", "2d", "1/3", "2/3", 0.5], ["Zn", "3g", 0.7037, 0, 0.5]], "relaxed_in": "r²SCAN", "starting_structure": "a calculated one from the Alexandria database"}, "values": {"mean_charges_e": {"Ti": 1.43, "Pt": -1.51, "Zn": 0.08}, "charges_of_unlike_sites_e": {"Pt1": -1.31, "Pt2": -1.61}, "mean_basin_volumes_Å3": {"Ti": 10.2, "Pt": 21.6, "Zn": 13.2}}, "ground_state": {"method": "r²SCAN", "program": "our DFT code", "energy_above_hull_meV_per_atom": 34, "magnetic_order": "ferromagnetic", "kind_of_order_is_decided_in_this_method": false}, "notes_on_the_results": {"notes": ["The remaining notes are on the crystal's structure and ground state.", "The crystal lies 34 meV per atom above another structure of this formula, one built by analogy with a form of TiNiZn, in space group Cmcm.", "The magnetic order is undecided, since the lowest states are too close to rank with confidence."]}, "run_times": {"this_property": ["Our DFT code, r²SCAN single point with Bader charges (9 atoms, 816 k-points, spin-polarised): 1.7 min on 4 vCPUs (Intel Xeon)."]}}